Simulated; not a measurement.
{"formula": "Cs5As2Br2", "space_group": "Cmce", "property": "relaxed structure and formation energy", "method": {"name": "r²SCAN+rVV10", "program": "dft", "known_error": "On compounds with a large volume per atom in our tests, it missed measured formation enthalpies by 0.06 eV per atom and volumes by 1.7% on average. Its competing phases and elements may have used any of our builds. Put on one zero, their energies agreed within 0.13 meV per atom in nine of ten, but about one magnetic run in fifty ended in another state."}, "notes": ["A learned potential took the relaxation's first steps, and DFT finished it. No distortion of lower symmetry was looked for, except any that an order of spins or orbitals brings, so the crystal may be unstable against one.", "The hull is built from a list of measured and predicted phases of these elements, in the same method. Most of those were relaxed by a learned potential and then loosely by DFT, which in a few left the potential's cell as it was.", "A label such as Cs1 counts that element's sites, in the structure's order.", "The formation energy is relative to bcc Cs, grey As and solid Br₂.", "Our list of phases has no other structure of this formula, so none was compared.", "Its gap is called direct or indirect in the zone of the magnetic cell, which is twice as large as the crystal's primitive cell and folds its bands.", "r²SCAN+rVV10 can choose the wrong magnetic order, or give one to a crystal that really has none."], "caution": "Some of these results are doubtful; see the notes after them.", "structure": {"cell": {"a": 18.664, "b": 9.057, "c": 9.081}, "sites": [["Cs", "4a", 0, 0, 0], ["Cs", "16g", 0.1399, 0.1757, 0.3252], ["As", "8f", 0, 0.0938, 0.5935], ["Br", "8d", 0.2057, 0, 0]], "relaxed_in": "r²SCAN+rVV10", "before_relaxation": {"source": "a calculated one from the Alexandria database", "space_group": "Cmce", "cell": {"a": 18.909, "b": 9.353, "c": 9.38}, "sites": [["Cs", "4a", 0, 0, 0], ["Cs", "16g", 0.1376, 0.1751, 0.3263], ["As", "8f", 0, 0.0924, 0.5922], ["Br", "8d", 0.2028, 0, 0]]}}, "values": {"formation_energy_eV_per_atom": -1.224, "energy_above_hull_meV_per_atom": 18, "cohesive_energy_eV_per_atom": 2.67, "band_gap_eV": 0.27, "gap_is_direct": false, "least_direct_gap_eV": 0.29, "density_g_per_cm3": 4.22, "volume_Å3_per_atom": 42.64, "magnetic_order": "antiferromagnetic", "kind_of_order_is_decided_in_this_method": true, "net_moment_μB_per_formula_unit": 0.0, "dimensions_of_bonding": 3, "is_polar": false, "nearest_neighbours_Å": {"As–As": 2.4, "Cs–Br": 3.56, "Cs–As": 3.65}, "neighbours": {"Cs1": "4 As (2 at 3.78 and 2 at 3.79 Å) and 2 Br at 3.84 Å [CsAs₄Br₂ octahedron]", "Cs2": "3 Br (1 at 3.56, 1 at 3.57 and 1 at 3.65 Å) and 3 As (2 at 3.65 and 1 at 3.95 Å)", "As": "1 As at 2.40 Å and 8 Cs at 3.65 to 3.95 Å", "Br": "7 Cs at 3.56 to 3.84 Å"}, "lowest_mixture_of_other_formulas": [{"formula": "CsBr", "space_group": "Pm-3m", "share_of_atoms": 0.444, "formation_energy_eV_per_atom": -2.06, "structure_is_from": "the Materials Project"}, {"formula": "Cs5As4", "space_group": "C2/m", "share_of_atoms": 0.333, "formation_energy_eV_per_atom": -0.624, "structure_is_by_analogy": true}, {"formula": "Cs2As", "space_group": "Pnma", "share_of_atoms": 0.222, "formation_energy_eV_per_atom": -0.535, "structure_is_by_analogy": true}], "energy_above_that_mixture_meV_per_atom": 18}, "notes_on_the_results": {"notes": ["The relaxed crystal is itself among the listed phases, one from Alexandria.", "In r²SCAN+rVV10, a gap as narrow as this crystal's is often half the real one, or less."]}, "run_times": {"relaxation_and_ground_state": ["The learned potential PET-MAD, first guess at the structure, which DFT may not use (18 atoms): 13 s on 4 vCPUs (AMD EPYC).", "r²SCAN+rVV10 single point, 13 runs: from 8 s (18 atoms, 48 k-points, light settings) to 72 s (18 atoms, 48 k-points, spin-polarised, light settings) on 16 vCPUs, summing to 5.6 min.", "r²SCAN+rVV10 relaxation, 3 runs (spin-polarised): from 36 s (18 atoms, 144 k-points, 2 steps) to 3.1 min (36 atoms, 72 k-points, 4 steps) on 16 vCPUs, summing to 4.5 min.", "r²SCAN+rVV10 single point with band energies, 2 runs (36 atoms, 72 k-points, spin-polarised): 5.0 min (bands at 95 k-points) and 5.9 min (bands at 59 k-points) on 16 vCPUs (Intel Xeon).", "Together these used 5.6 vCPU-hours."]}}